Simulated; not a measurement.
{"formula": "VNi4Ir", "space_group": "C2/m", "property": "relaxed structure and formation energy", "method": {"name": "r²SCAN", "program": "dft", "known_error": "On magnetic metals in our tests, it missed measured formation enthalpies by 0.08 eV per atom and volumes by 2% on average. Its competing phases and elements may have used any of our builds. Put on one zero, their energies agreed within 0.13 meV per atom in nine of ten, but about one magnetic run in fifty ended in another state."}, "notes": ["A learned potential took the relaxation's first steps, and DFT finished it. No distortion of lower symmetry was looked for, except any that an order of spins or orbitals brings, so the crystal may be unstable against one.", "The values with spin–orbit coupling rest on a further run, with no atom moved and the spins started along c. All the others leave it out.", "The hull is built from a list of measured and predicted phases of these elements, in the same method. Most of those were relaxed by a learned potential and then loosely by DFT, which in a few left the potential's cell as it was.", "In our tests the cohesive energies of 22 transition metals missed by 0.4 eV per atom on average, and a compound carries its elements' errors in proportion.", "The states at the Fermi level are averaged over about 0.1 eV.", "A label such as Ni1 counts that element's sites, in the structure's order.", "The formation energy is relative to bcc V, ferromagnetic fcc Ni and fcc Ir.", "Our list of phases has no other structure of this formula, so none was compared."], "caution": "Some of these results are doubtful; see the notes after them.", "values": {"formation_energy_eV_per_atom": -0.163, "energy_above_hull_meV_per_atom": 60, "cohesive_energy_eV_per_atom": 5.23, "band_gap_eV": 0.0, "states_at_fermi_level_per_eV_per_atom": 0.86, "unenhanced_sommerfeld_coefficient_mJ_per_K2_per_mol_of_atoms": 2.04, "density_g_per_cm3": 11.55, "volume_Å3_per_atom": 11.45, "magnetic_order": "ferrimagnetic", "kind_of_order_is_decided_in_this_method": false, "net_moment_μB_per_formula_unit": 0.78, "formation_energy_with_spin_orbit_eV_per_atom": -0.168, "band_gap_with_spin_orbit_eV": 0.0, "states_at_fermi_level_with_spin_orbit_per_eV_per_atom": 0.98, "dimensions_of_bonding": 3, "is_polar": false, "nearest_neighbours_Å": {"V–Ni": 2.5, "Ni–Ir": 2.51}, "neighbours": {"V": "10 Ni (2 at 2.50, 4 at 2.53 and 4 at 2.55 Å) and 2 Ir at 2.53 Å [cuboctahedron]", "Ni1": "3 V (1 at 2.50 and 2 at 2.55 Å), 7 Ni (2 at 2.52 and 5 at 2.53 Å) and 2 Ir at 2.53 Å [cuboctahedron]", "Ni2": "3 Ir (1 at 2.51 and 2 at 2.54 Å), 7 Ni at 2.51 to 2.54 Å and 2 V at 2.53 Å [cuboctahedron]", "Ir": "10 Ni (2 at 2.51, 4 at 2.53 and 4 at 2.54 Å) and 2 V at 2.53 Å [cuboctahedron]"}, "lowest_mixture_of_other_formulas": [{"formula": "VNi3", "space_group": "I4/mmm", "share_of_atoms": 0.444, "formation_energy_eV_per_atom": -0.223, "structure_is_from": "the Materials Project"}, {"formula": "Ni", "share_of_atoms": 0.333}, {"formula": "VIr3", "space_group": "P6_3/mmc", "share_of_atoms": 0.222, "formation_energy_eV_per_atom": -0.554, "structure_is_from": "the Materials Project"}], "energy_above_that_mixture_meV_per_atom": 60}, "structure": {"cell": {"a": 4.427, "b": 7.523, "c": 4.391, "beta": 110.02}, "sites": [["V", "2a", 0, 0, 0], ["Ni", "4g", 0, 0.3321, 0], ["Ni", "4h", 0, 0.1668, 0.5], ["Ir", "2d", 0, 0.5, 0.5]], "relaxed_in": "r²SCAN", "before_relaxation": {"source": "a calculated one from the Alexandria database", "space_group": "C2/m", "cell": {"a": 4.469, "b": 7.607, "c": 4.428, "beta": 109.8}, "sites": [["V", "2a", 0, 0, 0], ["Ni", "4g", 0, 0.3325, 0], ["Ni", "4h", 0, 0.1671, 0.5], ["Ir", "2d", 0, 0.5, 0.5]]}}, "notes_on_the_results": {"notes": ["The VIr₃ in the mixture lies 19 meV per atom below a measured form, which is in space group Pm-3m (COD 1538096).", "The magnetic order is undecided, since the lowest states are too close to rank with confidence. DFT often gives a metal weak moments that the real one lacks, so this one's may not be real.", "Spin–orbit coupling takes its largest spin moment from 0.44 to 0.25 μB."]}, "run_times": {"relaxation_and_ground_state": ["The learned potential PET-OMat, first guess at the structure, which DFT may not use (6 atoms): 7 s on 4 vCPUs (AMD EPYC).", "r²SCAN single point, 2 runs (6 atoms, spin-polarised): 35 s (150 k-points) and 4.0 min (9×9×9 k-mesh, light settings) on 4 vCPUs (AMD EPYC).", "r²SCAN relaxation, 3 runs (5 steps): from 13 s (6 atoms, 576 k-points, spin-polarised) to 2.6 min (12 atoms, 726 k-points, spin-polarised) on 16 vCPUs (AMD EPYC), summing to 3.1 min.", "r²SCAN single point, 23 runs (6 atoms): from 12 s (9×9×9 k-mesh, light settings) to 48 s (9×9×9 k-mesh, spin-polarised, light settings) on 4 vCPUs (AMD EPYC), summing to 12 min.", "r²SCAN single point, 28 runs (spin-polarised): from 7 s (12 atoms, 336 k-points, light settings) to 39 s (12 atoms, 726 k-points) on 16 vCPUs (AMD EPYC), summing to 8.0 min.", "r²SCAN single point with band energies, 2 runs (6 atoms, 1,452 k-points, bands at 470 k-points, spin-polarised): 23 to 26 s each on 16 vCPUs (AMD EPYC).", "r²SCAN single point with density of states (6 atoms, 294 k-points, 2,352-point k-mesh for the density of states, spin-polarised): 12 s on 16 vCPUs (AMD EPYC).", "r²SCAN+SOC single point with density of states (6 atoms, 294 k-points, 2,352-point k-mesh for the density of states): 49 s on 16 vCPUs (AMD EPYC).", "Together these used 4.6 vCPU-hours."]}}